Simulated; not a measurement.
{"formula": "CsCdScF6", "space_group": "Imma", "property": "Bader charges", "method": {"name": "r²SCAN, with Bader's analysis of the density", "program": "our DFT code", "known_error": "In our tests on over 100 crystals, our DFT code's and VASP's mean charges of an element differed by 0.01 e in the median, and by about 0.3 e at most, in perchlorates, where our DFT code's match a calculation with all the electrons."}, "notes": ["A Bader charge is not an oxidation state: in a salt it's usually smaller, and in an alloy it also counts how the atoms share the space.", "Our own script averages the atoms' charges, and gives any maximum of the density on a bond between two like atoms of a non-metal or metalloid to those atoms.", "The remaining notes are on the crystal's structure and ground state.", "The gap of a halide in r²SCAN is typically 25 to 35% too narrow, by our tests."], "structure": {"cell": {"a": 7.732, "b": 7.875, "c": 10.976}, "sites": [["Cs", "4e", 0, 0.25, 0.6233], ["Cd", "4c", 0.25, 0.25, 0.25], ["Sc", "4a", 0, 0, 0], ["F", "4e", 0, 0.25, 0.3423], ["F", "4e", 0, 0.25, 0.9583], ["F", "16j", 0.1844, 0.0327, 0.1256]], "relaxed_in": "r²SCAN", "starting_structure": "a calculated one from the Alexandria database"}, "values": {"mean_charges_e": {"Cs": 0.95, "Cd": 1.51, "Sc": 2.25, "F": -0.79}, "mean_basin_volumes_Å3": {"Cs": 41.9, "Cd": 14.5, "Sc": 8.0, "F": 16.9}}, "ground_state": {"method": "r²SCAN", "program": "our DFT code", "energy_above_hull_meV_per_atom": 20, "magnetic_order": "none"}, "run_times": {"this_property": ["Our DFT code, r²SCAN single point with Bader charges (18 atoms, 5×5×5 k-mesh): 29 s on 4 vCPUs (Intel Xeon)."]}}